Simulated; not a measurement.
{"material": "amorphous SiO₂/largely crystalline HfO₂ with an oxide layer of 50% V and 50% Zr", "family": "dipole layers between amorphous silica and largely crystalline hafnia", "design": {"dopant": "V", "codopant": "Zr", "share": 50}, "added_cations_1e14_per_cm2": {"V": 3.63, "Zr": 3.63}, "method": "Learned potentials made this structure. NEP89 quenched the two films, and PET-MAD relaxed them, and then, with every mass set to 25 u, melted the middle of the stack at 5000 K, held it at 3200 K for 4.5 ps, cooled it to 1400 K in 9 ps and then to 100 K, and relaxed it. r²SCAN at 500 eV (PAW, Γ point, dipole correction) then relaxed it for up to 12 steps, towards 0.12 eV/Å. Atoms tagged 0 stayed where the potentials put them, and those tagged 2 moved as one body. The undoped stacks' and crystalline oxides' values were calculated beforehand in the DFT code, with the same PAW files. A threshold shift is the vacuum step of a blank, which is the same stack with a layer of HfO₂, less this stack's.", "check_against_measurements": "This method missed its check: for six elements, differences between mean shifts were 0.32 V off, where 0.25 was allowed and predicting no change gives 0.44. That supports a large change's direction, and not its size. The other quantities are unchecked. No measured shift was compared for V. No measured shift was compared for Zr.", "limits": "There is no silicon channel, gate metal or fixed charge, and the layer was put at the interface by hand. The potentials have no explicit long-range electrostatics. PET-MAD's energies favour large dipoles more than r²SCAN's do, so it probably exaggerates differences between layers. The slab's free faces can set its gap. The melt's height is fixed by an assumed volume for each oxide, which the added thickness mostly repeats.", "note": "This is one small glass. Its step scatters from glass to glass by 0.6 to 1.2 V, depending on the layer, so only the mean of many is a prediction. A state's shares are as the DFT code divides it among the atoms, and another division would give other shares.", "zero_of_the_shifts": "The blank only adds HfO₂ to HfO₂, which should shift nothing, yet its vacuum step lies 0.26 ± 0.05 V from that of the stack with no layer, for an unknown cause. So the zero of these shifts is unsure by about that much, and those from the blank were mostly more negative than the measured ones. This layer's mean shift is negative from the blank and positive from the stack with no layer, so the calculation doesn't show which way it moves a threshold.", "threshold_shift_of_all_cells_V": {"mean": -0.211, "standard_error": 0.069, "cells": 127, "mean_from_the_stack_with_no_layer": 0.052}, "r2SCAN": {"vacuum_step_hafnia_less_silica_eV": 0.173, "slab_gap_eV": 1.965, "highest_filled_state_shares": {"Si": 0.0, "O": 0.93, "Hf": 0.06, "Zr": 0.01, "V": 0.01}, "lowest_empty_state_shares": {"Si": 0.01, "O": 0.28, "Hf": 0.0, "Zr": 0.07, "V": 0.64}, "threshold_shift_V": -2.195, "largest_force_left_eV_per_angstrom": 0.052, "dopants": {"V": {"effective_coordination_number": 3.82, "oxygen_bond_angstrom": 1.704, "share_of_its_oxygens_on_Si": 0.12, "share_of_its_oxygens_on_Hf": 0.56}, "Zr": {"effective_coordination_number": 5.08, "oxygen_bond_angstrom": 2.046, "share_of_its_oxygens_on_Si": 0.45, "share_of_its_oxygens_on_Hf": 0.41}}, "Si_O_Si_bridges": 42, "oxygens_on_one_Si": 13, "O_O_bonds": 0}, "structure_from_the_learned_potentials": {"cell_angstrom": [10.5, 10.5, 29.0], "elements": "Si O O Si O O Si O O O O O O O O O O O Si Si O Si O O O O Si Si O O Si O O Si Si O Si O Si Si O O O O Si Si O O O O O O O Si Si O O O Si Si Si O O Si O O O Si O O O Si O Hf Hf O Hf O O O Hf O O Hf O O O O O O Hf Hf Hf O O O O Hf O Hf Hf O O Hf Hf O O Hf O Hf Hf O Hf O Hf O Hf O O O O O Hf O O Hf O O O Hf O O O O O O O O O O O Hf O Hf Zr O O O V V Zr O O Zr O O Zr O O O O V O O O O V O O O", "tags": "11011001011100100110111101100100010001010000011110010010001101101000101011122212211221222112121122221112122112222112111122112212112121122122111211111111111111111111111111", "positions_angstrom": [[2.8, 9.464, 10.771], [3.767, 6.831, 9.398], [6.627, 9.704, 5.152], [0.258, 5.984, 10.777], [9.007, 9.128, 9.583], [6.718, 4.893, 7.346], [4.509, 2.993, 8.059], [5.894, 2.899, 8.874], [7.6, 8.615, 7.444], [9.725, 2.891, 10.361], [4.55, 5.503, 14.951], [7.315, 2.058, 12.413], [5.556, 5.339, 5.009], [1.045, 4.351, 5.67], [3.871, 9.888, 9.63], [8.348, 3.036, 8.009], [1.243, 9.675, 5.283], [7.395, 4.449, 10.084], [2.082, 6.035, 13.262], [0.204, 8.68, 6.06], [3.78, 8.274, 11.37], [3.554, 6.631, 15.656], [0.342, 0.978, 12.724], [0.186, 7.085, 9.621], [4.457, 6.346, 7.129], [9.775, 9.08, 14.28], [4.87, 7.654, 10.283], [7.862, 9.688, 6.229], [9.864, 2.401, 5.973], [3.455, 5.382, 12.644], [4.021, 10.445, 8.169], [7.293, 3.114, 5.561], [2.915, 6.08, 5.036], [0.687, 3.165, 9.677], [3.371, 5.82, 8.191], [4.822, 3.277, 6.48], [7.117, 3.914, 8.59], [0.097, 9.182, 18.518], [1.555, 5.878, 5.925], [7.518, 5.915, 10.862], [3.652, 4.265, 8.609], [3.831, 10.454, 5.048], [1.917, 5.953, 7.507], [3.85, 1.557, 8.258], [6.113, 4.17, 6.008], [1.72, 1.429, 11.997], [5.816, 6.519, 11.046], [1.058, 6.509, 12.118], [5.224, 3.236, 13.397], [1.891, 1.73, 5.902], [5.171, 9.845, 7.187], [1.634, 2.108, 10.498], [8.015, 0.734, 6.718], [0.844, 2.901, 6.406], [7.612, 8.375, 9.052], [9.223, 9.119, 5.551], [2.683, 10.059, 7.333], [0.941, 3.118, 8.02], [0.068, 8.653, 9.246], [6.153, 1.874, 13.542], [2.395, 0.167, 5.847], [2.476, 7.064, 14.458], [7.464, 1.094, 17.546], [8.362, 2.306, 6.539], [1.312, 9.27, 10.118], [4.749, 7.971, 5.13], [0.517, 7.113, 5.668], [4.431, 6.442, 5.514], [6.073, 8.61, 9.641], [0.293, 8.938, 7.667], [1.03, 4.696, 10.172], [5.069, 9.499, 5.588], [8.037, 5.785, 18.394], [4.172, 7.567, 18.446], [9.19, 7.451, 18.751], [3.787, 9.172, 22.172], [4.904, 7.424, 22.46], [6.269, 0.421, 23.933], [5.442, 0.424, 13.564], [3.785, 5.677, 22.172], [4.902, 0.423, 22.458], [3.033, 6.001, 17.061], [7.225, 5.239, 12.41], [7.568, 9.166, 23.561], [3.787, 2.175, 22.17], [7.739, 0.584, 19.979], [9.037, 5.67, 22.172], [6.313, 2.167, 21.974], [8.712, 0.417, 23.983], [5.165, 3.899, 20.318], [5.405, 5.935, 13.114], [2.319, 9.171, 23.565], [3.922, 4.137, 17.944], [3.463, 3.925, 23.984], [7.194, 9.187, 15.443], [7.841, 3.562, 16.967], [8.712, 3.915, 23.982], [4.902, 3.926, 22.458], [8.717, 7.419, 23.989], [7.564, 2.166, 23.559], [5.374, 9.372, 14.888], [4.338, 7.961, 16.103], [5.432, 2.704, 17.956], [2.316, 2.173, 23.56], [6.578, 5.632, 19.849], [1.02, 3.923, 23.934], [9.039, 9.166, 22.171], [1.507, 9.224, 19.896], [2.812, 9.271, 18.08], [10.156, 7.418, 22.464], [10.152, 3.918, 22.459], [1.068, 9.162, 21.981], [7.567, 5.667, 23.561], [10.408, 0.479, 20.33], [6.6, 9.246, 19.853], [3.468, 7.425, 23.991], [1.272, 2.063, 19.784], [6.787, 2.035, 15.037], [5.476, 8.968, 18.296], [5.185, 5.696, 18.314], [6.315, 9.165, 21.977], [6.275, 7.419, 23.934], [6.301, 2.124, 19.911], [1.998, 10.292, 15.515], [6.27, 3.921, 23.932], [2.316, 5.674, 23.564], [7.69, 7.434, 20.186], [1.063, 2.167, 21.976], [10.209, 2.208, 18.374], [9.277, 4.124, 18.468], [6.314, 5.668, 21.976], [2.417, 3.972, 19.253], [1.065, 5.667, 21.978], [0.001, 3.954, 20.308], [5.247, 0.44, 20.352], [3.463, 0.424, 23.983], [9.036, 2.166, 22.168], [9.453, 3.784, 13.584], [1.025, 7.418, 23.939], [1.021, 0.423, 23.934], [0.067, 5.76, 18.413], [1.295, 5.681, 19.922], [10.489, 7.378, 20.387], [10.153, 0.417, 22.459], [8.551, 3.468, 11.858], [2.425, 1.447, 17.815], [2.492, 2.355, 13.063], [7.715, 3.7, 19.754], [8.894, 8.983, 15.744], [0.07, 3.853, 14.898], [3.44, 3.594, 14.248], [3.461, 3.348, 16.15], [9.593, 0.003, 16.329], [0.346, 0.323, 14.656], [2.647, 0.088, 11.885], [8.086, 9.124, 18.356], [9.253, 0.306, 18.606], [4.516, 0.232, 16.276], [9.233, 5.634, 11.261], [1.532, 4.743, 14.152], [2.512, 7.33, 19.7], [2.965, 0.112, 16.98], [7.849, 6.856, 9.563], [0.486, 2.288, 15.309], [9.32, 7.608, 16.542], [5.502, 7.758, 13.626], [6.77, 2.344, 16.762], [5.148, 7.372, 20.3], [10.007, 4.545, 16.241], [2.378, 0.478, 20.178]]}, "structure_after_r2SCAN": {"cell_angstrom": [10.5, 10.5, 29.0], "elements": "Si O O Si O O Si O O O O O O O O O O O Si Si O Si O O O O Si Si O O Si O O Si Si O Si O Si Si O O O O Si Si O O O O O O O Si Si O O O Si Si Si O O Si O O O Si O O O Si O Hf Hf O Hf O O O Hf O O Hf O O O O O O Hf Hf Hf O O O O Hf O Hf Hf O O Hf Hf O O Hf O Hf Hf O Hf O Hf O Hf O O O O O Hf O O Hf O O O Hf O O O O O O O O O O O Hf O Hf Zr O O O V V Zr O O Zr O O Zr O O O O V O O O O V O O O", "tags": "11011001011100100110111101100100010001010000011110010010001101101000101011122212211221222112121122221112122112222112111122112212112121122122111211111111111111111111111111", "positions_angstrom": [[2.818, 9.467, 10.771], [3.781, 6.825, 9.396], [6.627, 9.704, 5.152], [0.364, 6.011, 10.721], [9.024, 9.15, 9.583], [6.718, 4.893, 7.346], [4.509, 2.993, 8.059], [5.89, 2.913, 8.88], [7.6, 8.615, 7.444], [9.851, 2.904, 10.31], [4.649, 5.618, 14.874], [7.414, 2.127, 12.262], [5.556, 5.339, 5.009], [1.045, 4.351, 5.67], [3.883, 9.903, 9.63], [8.348, 3.036, 8.009], [1.243, 9.675, 5.283], [7.461, 4.458, 10.056], [2.266, 6.108, 13.134], [0.204, 8.68, 6.06], [3.801, 8.273, 11.355], [3.664, 6.759, 15.558], [0.424, 1.262, 12.62], [0.234, 7.102, 9.562], [4.457, 6.346, 7.129], [9.757, 9.368, 14.222], [4.899, 7.631, 10.285], [7.862, 9.688, 6.229], [9.864, 2.401, 5.973], [3.644, 5.485, 12.525], [4.021, 10.445, 8.169], [7.293, 3.114, 5.561], [2.915, 6.08, 5.036], [0.805, 3.193, 9.664], [3.371, 5.82, 8.191], [4.822, 3.277, 6.48], [7.117, 3.914, 8.59], [0.421, 9.4, 18.243], [1.555, 5.878, 5.925], [7.606, 5.921, 10.821], [3.652, 4.265, 8.609], [3.831, 10.454, 5.048], [1.917, 5.953, 7.507], [3.85, 1.557, 8.258], [6.113, 4.17, 6.008], [1.876, 1.528, 11.953], [5.875, 6.492, 10.99], [1.195, 6.571, 12.021], [5.446, 3.333, 13.47], [1.891, 1.73, 5.902], [5.171, 9.845, 7.187], [1.818, 2.176, 10.44], [8.015, 0.734, 6.718], [0.844, 2.901, 6.406], [7.633, 8.389, 9.055], [9.223, 9.119, 5.551], [2.683, 10.059, 7.333], [0.941, 3.118, 8.02], [0.083, 8.673, 9.247], [6.321, 1.93, 13.453], [2.395, 0.167, 5.847], [2.577, 7.136, 14.354], [7.783, 1.502, 17.61], [8.362, 2.306, 6.539], [1.329, 9.291, 10.106], [4.749, 7.971, 5.13], [0.517, 7.113, 5.668], [4.431, 6.442, 5.514], [6.095, 8.608, 9.645], [0.293, 8.938, 7.667], [1.155, 4.732, 10.127], [5.069, 9.499, 5.588], [8.379, 6.005, 18.132], [4.493, 7.798, 18.226], [9.557, 7.677, 18.461], [4.166, 9.407, 21.885], [5.284, 7.659, 22.174], [6.649, 0.656, 23.646], [5.573, 0.509, 13.369], [4.165, 5.912, 21.885], [5.282, 0.658, 22.171], [3.233, 6.183, 17.01], [7.377, 5.3, 12.376], [7.947, 9.401, 23.274], [4.166, 2.41, 21.883], [8.155, 0.683, 19.824], [9.417, 5.905, 21.886], [6.693, 2.402, 21.688], [9.091, 0.652, 23.696], [5.489, 4.128, 19.951], [5.575, 5.99, 13.087], [2.699, 9.406, 23.278], [4.304, 4.367, 17.888], [3.842, 4.16, 23.698], [7.291, 9.284, 15.356], [8.037, 3.85, 16.619], [9.091, 4.15, 23.695], [5.281, 4.16, 22.171], [9.096, 7.654, 23.702], [7.944, 2.401, 23.272], [5.512, 9.482, 14.711], [4.458, 8.112, 15.911], [5.721, 2.895, 17.694], [2.696, 2.408, 23.274], [6.939, 5.871, 19.562], [1.4, 4.158, 23.647], [9.418, 9.401, 21.885], [1.846, 9.478, 19.644], [3.111, 9.462, 17.861], [10.535, 7.653, 22.177], [10.531, 4.153, 22.172], [1.447, 9.397, 21.694], [7.946, 5.902, 23.274], [10.819, 0.675, 20.054], [6.934, 9.462, 19.554], [3.848, 7.66, 23.704], [1.639, 2.284, 19.525], [7.088, 1.938, 14.902], [5.793, 9.198, 17.991], [5.548, 5.963, 18.03], [6.695, 9.4, 21.69], [6.654, 7.654, 23.648], [6.727, 2.29, 19.606], [2.103, 10.302, 15.288], [6.65, 4.156, 23.646], [2.696, 5.908, 23.277], [8.068, 7.717, 19.862], [1.443, 2.402, 21.69], [10.496, 2.444, 18.154], [9.622, 4.356, 18.24], [6.694, 5.903, 21.689], [2.748, 4.161, 19.104], [1.444, 5.902, 21.692], [0.321, 4.227, 20.025], [5.628, 0.669, 20.041], [3.842, 0.659, 23.696], [9.416, 2.401, 21.882], [9.564, 3.826, 13.566], [1.405, 7.653, 23.653], [1.4, 0.658, 23.647], [0.402, 6.01, 18.139], [1.642, 5.936, 19.644], [10.849, 7.612, 20.101], [10.532, 0.652, 22.172], [8.716, 3.491, 11.824], [2.516, 1.554, 17.52], [2.758, 2.38, 12.985], [8.05, 3.932, 19.494], [8.966, 9.215, 15.784], [0.287, 3.952, 14.776], [3.612, 3.652, 14.24], [3.681, 3.512, 16.127], [9.751, 0.335, 16.181], [0.441, 0.463, 14.524], [2.644, 0.081, 11.887], [8.421, 9.366, 17.892], [9.613, 0.55, 18.384], [4.643, 0.424, 15.986], [9.349, 5.626, 11.179], [1.722, 4.791, 13.982], [2.878, 7.574, 19.518], [3.104, 0.241, 16.698], [7.911, 6.872, 9.531], [0.819, 2.444, 15.207], [9.544, 7.754, 16.278], [5.676, 7.837, 13.487], [7.058, 2.555, 16.558], [5.537, 7.619, 20.022], [10.3, 4.699, 16.12], [2.768, 0.722, 19.908]]}, "run_times": ["melt and quench of 2 cells with the learned potential PET-MAD, 64 runs (170 atoms): 2,926 to 6,431 s each on 4 vCPUs (AMD EPYC, Intel Xeon).", "r²SCAN relaxation, 128 runs (170 atoms): 110 to 1,240 s each on 16 vCPUs (AMD EPYC, Intel Xeon).", "HSE06 single point, 3 runs (170 atoms): 637 to 2,384 s each on 16 vCPUs (AMD EPYC, Intel Xeon)."]}